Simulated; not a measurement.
{"formula": "BiNbO4", "space_group": "I4_1/a", "property": "infrared spectrum", "method": {"name": "r²SCAN, from the harmonic vibrations at Γ and the Born charges", "program": "dft", "known_error": "In our tests of r²SCAN on 200 measured infrared and Raman lines of 41 crystals, half of the frequencies were within 1.6% and nine in ten within 7%, soft ones worst, but no intensity was compared with a measurement."}, "notes": ["By symmetry, the optical modes are 3Ag + 5Bg + 5Eg, seen in Raman spectra alone; 4Au + 4Eu, seen in infrared spectra alone; and 3Bu, seen in neither.", "Only a few kinds of bond are examined in naming a mode's motion, so it may also stretch others.", "The lines are at their harmonic, transverse frequencies. Stability away from Γ wasn't calculated. Intensities are areas, averaged over directions and for a mole of the formula as it's written. A relative one has the largest as 100, and is null where symmetry forbids the line. Brackets give the direction of the field that is absorbed. Only the main shares of the kinetic energy are given.", "The values leave out spin–orbit coupling.", "The remaining notes are on the crystal's structure and ground state.", "With spin–orbit coupling a gap in r²SCAN is usually too narrow, so it needn't be nearer the real one than the gap without."], "caution": "The crystal's structure or ground state is in some doubt; see the notes after the results.", "structure": {"origin_choice": 2, "cell": {"a": 5.322, "c": 11.342}, "sites": [["Bi", "4a", 0, 0.25, 0.125], ["Nb", "4b", 0, 0.25, 0.625], ["O", "16f", 0.1703, 0.0058, 0.7129]], "relaxed_in": "r²SCAN", "starting_structure": "a calculated one from the Open Quantum Materials Database"}, "values": {"infrared_active_lines": 8, "strongest_line_cm-1": 602, "its_intensity_km_per_mol": 4342, "total_intensity_km_per_mol": 8894, "highest_polar_longitudinal_frequency_cm-1": 801, "lines": [{"frequency_cm-1": 70, "symmetry": "Au (∥ c)", "relative_intensity": 7, "raman_active": false, "kinetic_energy": "Bi 41%, Nb 39%, O 20%"}, {"frequency_cm-1": 72, "symmetry": "Eg", "relative_intensity": null, "raman_active": true, "kinetic_energy": "Bi 92%"}, {"frequency_cm-1": 81, "symmetry": "Bg", "relative_intensity": null, "raman_active": true, "kinetic_energy": "Nb 51%, Bi 31%, O 18%"}, {"frequency_cm-1": 99, "symmetry": "Eu (⊥ c)", "relative_intensity": 6, "raman_active": false, "kinetic_energy": "O 62%, Nb 25%"}, {"frequency_cm-1": 106, "symmetry": "Bg", "relative_intensity": null, "raman_active": true, "kinetic_energy": "Bi 67%, Nb 17%, O 15%"}, {"frequency_cm-1": 130, "symmetry": "Eu (⊥ c)", "relative_intensity": 26, "raman_active": false, "kinetic_energy": "O 64%, Bi 28%"}, {"frequency_cm-1": 153, "symmetry": "Eg", "relative_intensity": null, "raman_active": true, "kinetic_energy": "Nb 53%, O 40%", "motion": "shifts NbO₄ groups"}, {"frequency_cm-1": 185, "symmetry": "Au (∥ c)", "relative_intensity": 10, "raman_active": false, "kinetic_energy": "O 89%", "motion": "bends NbO₄ groups"}, {"frequency_cm-1": 220, "symmetry": "Ag", "relative_intensity": null, "raman_active": true, "kinetic_energy": "O 100%", "motion": "turns NbO₄ groups"}, {"frequency_cm-1": 239, "symmetry": "Bu", "relative_intensity": null, "raman_active": false, "kinetic_energy": "O 100%", "motion": "turns NbO₄ groups"}, {"frequency_cm-1": 276, "symmetry": "Eg", "relative_intensity": null, "raman_active": true, "kinetic_energy": "O 78%, Nb 21%", "motion": "turns NbO₄ groups"}, {"frequency_cm-1": 287, "symmetry": "Eu (⊥ c)", "relative_intensity": 17, "raman_active": false, "kinetic_energy": "O 82%, Nb 18%", "motion": "stretches Bi–O"}, {"frequency_cm-1": 308, "symmetry": "Ag", "relative_intensity": null, "raman_active": true, "kinetic_energy": "O 100%", "motion": "bends NbO₄ groups"}, {"frequency_cm-1": 315, "symmetry": "Bg", "relative_intensity": null, "raman_active": true, "kinetic_energy": "O 94%", "motion": "bends NbO₄ groups"}, {"frequency_cm-1": 375, "symmetry": "Eg", "relative_intensity": null, "raman_active": true, "kinetic_energy": "O 98%", "motion": "bends NbO₄ groups"}, {"frequency_cm-1": 384, "symmetry": "Au (∥ c)", "relative_intensity": 11, "raman_active": false, "kinetic_energy": "O 89%", "motion": "bends NbO₄ groups"}, {"frequency_cm-1": 398, "symmetry": "Bg", "relative_intensity": null, "raman_active": true, "kinetic_energy": "O 99%", "motion": "bends NbO₄ groups"}, {"frequency_cm-1": 480, "symmetry": "Bu", "relative_intensity": null, "raman_active": false, "kinetic_energy": "O 100%", "motion": "bends NbO₄ groups"}, {"frequency_cm-1": 602, "symmetry": "Eu (⊥ c)", "relative_intensity": 100, "raman_active": false, "kinetic_energy": "O 75%, Nb 24%", "motion": "stretches Nb–O antisymmetrically"}, {"frequency_cm-1": 622, "symmetry": "Au (∥ c)", "relative_intensity": 28, "raman_active": false, "kinetic_energy": "O 85%", "motion": "stretches Nb–O antisymmetrically"}, {"frequency_cm-1": 633, "symmetry": "Eg", "relative_intensity": null, "raman_active": true, "kinetic_energy": "O 81%, Nb 19%", "motion": "stretches Nb–O antisymmetrically"}, {"frequency_cm-1": 635, "symmetry": "Bg", "relative_intensity": null, "raman_active": true, "kinetic_energy": "O 73%, Nb 26%", "motion": "stretches Nb–O antisymmetrically"}, {"frequency_cm-1": 784, "symmetry": "Bu", "relative_intensity": null, "raman_active": false, "kinetic_energy": "O 100%", "motion": "stretches Nb–O symmetrically"}, {"frequency_cm-1": 785, "symmetry": "Ag", "relative_intensity": null, "raman_active": true, "kinetic_energy": "O 100%", "motion": "stretches Nb–O symmetrically"}]}, "ground_state": {"method": "r²SCAN", "program": "dft", "energy_above_hull_meV_per_atom": 25, "magnetic_order": "none"}, "notes_on_the_results": {"notes": ["The Born charges, as means over directions and each element's atoms, are 5.58 for Bi, 5.81 for Nb and −2.85 for O. A line's dipole needn't follow from the mean Born charges, since their principal values run from −4.73 to −1.34 for O.", "The remaining notes are on the crystal's structure and ground state.", "The crystal lies 25 meV per atom above another structure of this formula, a measured one (COD 1532718) in space group Pnna.", "Without spin–orbit coupling, a wide gap in r²SCAN of an oxide of Bi is typically within about 10% of the measured edge of absorption."]}, "run_times": {"this_property": ["r²SCAN DFPT Γ-point phonons, permittivity and Born charges with their ground state (12 atoms, 75 k-points, further k-points of its own for the field's response): 23 s on 16 vCPUs (AMD EPYC)."]}}